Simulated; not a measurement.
{"formula": "Yb2Ni12P7", "space_group": "P-6", "property": "relaxed structure and ground state", "method": {"name": "PBE+D3", "program": "dft", "in_general": "The crystal is relaxed with density functional theory in a plane-wave PAW code, using PBE+D3, with spin. That is PBE, a GGA functional, with the D3(BJ) correction for dispersion forces. DFT starts from a learned potential's guess (PET-MAD or PET-OMat) where that lies near the starting structure, and from the starting structure too where the guess goes far. A few collinear magnetic orders are tried wherever a moment survives, and the relaxation keeps the starting symmetry unless such an order lowers it. All this is at 0 K, for perfectly ordered crystals, without zero-point energy, spin–orbit coupling or a Hubbard U."}, "notes": ["Yb's 4f electrons are in the valence. Functionals often place such levels poorly, and we haven't tested PBE+D3 on them."], "structure": {"cell": {"a": 8.959, "c": 3.598}, "sites": [["Yb", "1a", 0, 0, 0], ["Yb", "1d", "1/3", "2/3", 0.5], ["Ni", "3j", 0.0995, 0.3914, 0], ["Ni", "3j", 0.3918, 0.2129, 0], ["Ni", "3k", 0.0485, 0.7635, 0.5], ["Ni", "3k", 0.5434, 0.1173, 0.5], ["P", "1e", "2/3", "1/3", 0], ["P", "3j", 0.0767, 0.6262, 0], ["P", "3k", 0.2583, 0.0394, 0.5]], "relaxed_in": "PBE+D3", "starting_structure": "a calculated one from the Materials Project", "before_relaxation": {"space_group": "P-6", "cell": {"a": 9.016, "c": 3.658}, "sites": [["Yb", "1a", 0, 0, 0], ["Yb", "1d", "1/3", "2/3", 0.5], ["Ni", "3j", 0.1019, 0.394, 0], ["Ni", "3j", 0.3903, 0.2104, 0], ["Ni", "3k", 0.0469, 0.764, 0.5], ["Ni", "3k", 0.5464, 0.1195, 0.5], ["P", "1e", "2/3", "1/3", 0], ["P", "3j", 0.0746, 0.6274, 0], ["P", "3k", 0.2617, 0.0375, 0.5]]}}, "values": {"volume_Å3_per_atom": 11.91, "density_g_per_cm3": 8.41, "formation_energy_eV_per_atom": -0.829, "band_gap_eV": 0.0, "magnetic_order": "none"}, "notes_on_the_results": {"notes": ["Relaxed Yb₂Ni₁₂P₇: space group P-6, 21 atoms in the primitive cell, 11.91 Å³ per atom, 8.41 g/cm³", "Neighbours: Yb1 has 6 P at 2.81 Å, 12 Ni (6 at 2.97, 3 at 3.04 and 3 at 3.16 Å) and 2 Yb at 3.60 Å [YbP₆ trigonal prism; 3 more P at 3.74 Å]. Yb2 has 6 P at 2.80 Å, 9 Ni (6 at 2.92 and 3 at 3.08 Å) and 2 Yb at 3.60 Å [YbP₆ trigonal prism; 3 more P at 3.72 Å]. Ni1 and Ni3 have 4 P at 2.21 to 2.30 Å, 5 Ni at 2.48 to 2.78 Å and 3 Yb at 2.92 to 3.16 Å [NiP₄ tetrahedron, angles 103 to 113°]. Ni2 has 4 P (1 at 2.14, 1 at 2.21 and 2 at 2.29 Å), 7 Ni at 2.48 to 2.67 Å and 1 Yb at 3.04 Å [NiP₄ tetrahedron, angles 98 to 115°]. Ni4 has 5 P (1 at 2.29, 2 at 2.46 and 2 at 2.52 Å) and 9 Ni at 2.62 to 2.91 Å. P1 has 9 Ni (3 at 2.14 and 6 at 2.46 Å) [PNi₉ tricapped trigonal prism]. P2 has 7 Ni at 2.21 to 2.52 Å and 2 Yb at 2.80 Å. P3 has 7 Ni (1 at 2.24, 5 at 2.29 and 1 at 2.30 Å) and 2 Yb at 2.81 Å.", "Formation energy: −0.829 eV per atom, from fcc Yb (space group Fm-3m), ferromagnetic fcc Ni (space group Fm-3m) and black P (space group Cmce; measured enthalpies usually start from red P or else from white P, which lies higher).", "Magnetism: no moments. No lower state came from starting with parallel or opposed spins.", "Band gap (PBE+D3): none, so it is a metal. The density of states at the Fermi level, averaged over about 0.1 eV, is 0.80 per eV per atom."]}, "run_times": {"this_calculation": ["PBE+D3 single point, 13 runs (21 atoms): from 38 s (160 k-points, light settings) to 9.3 min (160 k-points, spin-polarised, light settings) on 4 vCPUs, summing to 87 min.", "PBE+D3 single point, 3 runs: from 62 s (21 atoms, 504 k-points) to 13 min (21 atoms, 160 k-points, spin-polarised, light settings) on 16 vCPUs, summing to 16 min.", "PBE+D3 relaxation (21 atoms, 250 k-points, 6 steps): 2.6 min on 16 vCPUs (Intel Xeon).", "PBE+D3 single point with band energies (21 atoms, 275 k-points, bands at 132 k-points): 45 s on 16 vCPUs (AMD EPYC).", "s-dftd3, D3 dispersion energies at several volumes (21 atoms): 1 s on 4 vCPUs (AMD EPYC).", "Together these used 11 vCPU-hours."]}}